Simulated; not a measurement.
{"formula": "La2YO3", "space_group": "P-3m1", "property": "orbital make-up of the electronic states", "method": {"name": "r²SCAN, with Löwdin's projections of the states", "program": "our DFT code", "known_error": "In our tests on 61 crystals, our DFT code and VASP agreed within 0.05 eV on a centre and 1 point on a share nine times in ten, but another choice of orbitals often changes a share by 10 to 60% of itself, and typically moves a centre by 0.1 eV, or by 0.3 for an early metal's d and 0.7 for a metal's p."}, "notes": ["Our DFT code projects the states on free atoms' orbitals, made orthogonal by Löwdin's method, and our own script averages over energy, so counts and shares are approximate.", "A shell's centre is the mean energy of the middle 80% of its filled states, over all its element's atoms, and its marks are the means around their 10% and 90% points. Its count includes its share of the bonds, so a formally empty shell has one too.", "What a shell has below the lowest energy that is counted, as in the 2s bands of N, O and F, is left out, so its count can be short.", "Energies are from the Fermi level, and states are counted down to −12 eV. A shell may have gaps between its marks, so its centre is a mean and needn't be a level. Weight in a distant band can pull a mark far out, and the centre too.", "Densities of states are of both spins, and are converged to about 5%, except beside narrow peaks and in dips. Those at the Fermi level are averaged over about 0.1 eV, so beside a steep edge they take in its tail.", "The rest of the states lies in shells that aren't named, such as most elements' outer s, or in no orbital, as between the atoms. Most metals' empty p shells aren't projected on, so their neighbours' counts and shares take in part of that weight.", "The d shells of La and Y are wide enough to take in part of the neighbours' states, so their weight in the filled states and at the Fermi level can be too high.", "The f shell of La is empty in the free atom, so its count is mixed in from other states, and its weight in the filled states and at the Fermi level depends much on the projection."], "values": {"filled_shells": {"La 5d": {"electrons_per_atom": 1.8, "centre_eV": -2.81, "lower_mark_eV": -6.3, "upper_mark_eV": -0.2}, "La 4f": {"electrons_per_atom": 0.2, "centre_eV": -2.52, "lower_mark_eV": -5.9, "upper_mark_eV": -0.1}, "Y 4d": {"electrons_per_atom": 1.4, "centre_eV": -4.89, "lower_mark_eV": -6.7, "upper_mark_eV": -0.4}, "O 2p": {"electrons_per_atom": 4.8, "centre_eV": -5.63, "lower_mark_eV": -6.6, "upper_mark_eV": -4.8}}, "states_at_the_fermi_level_per_eV_per_atom": 0.48, "mean_states_per_eV_per_atom_in_ranges_from_the_fermi_level": {"−1.5 to 0 eV": 0.28, "−0.3 to 0 eV": 0.45, "0 to 0.3 eV": 0.44, "0 to 1.5 eV": 0.45}, "shares_at_the_fermi_level_percent": {"La 5d": 63, "La 4f": 15, "Y 4d": 10, "O 2p": 7, "the rest": 4}, "states_at_the_fermi_level_per_eV_per_atom_of_its_element": {"La 5d": 0.92, "La 4f": 0.21, "Y 4d": 0.29, "O 2p": 0.07}}, "structure": {"cell": {"a": 3.512, "c": 8.968}, "sites": [["La", "2d", "1/3", "2/3", 0.3295], ["Y", "1a", 0, 0, 0], ["O", "1b", 0, 0, 0.5], ["O", "2d", "1/3", "2/3", 0.8687]], "relaxed_in": "r²SCAN", "starting_structure": "a calculated one from the Open Quantum Materials Database"}, "ground_state": {"method": "r²SCAN", "program": "our DFT code", "energy_above_hull_meV_per_atom": 65, "magnetic_order": "none"}, "notes_on_the_results": {"notes": ["Within 1.5 eV of the Fermi level the density of states, per eV and atom and averaged over about 0.1 eV, is highest (0.63) at +1.15 eV. Within 1.5 eV of the Fermi level it is lowest (0.15) at the lower end of that range."]}, "run_times": {"this_property": ["Our DFT code, r²SCAN single point with density of states (6 atoms, 576 k-points, 3,872-point k-mesh for the density of states): 9 s on 16 vCPUs (AMD EPYC)."]}}